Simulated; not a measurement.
{"series": "A vacancy of Ti, in a stack of amorphous HfO₂ between TiN(001) electrodes with 5.2 more O per nm², by its depth", "what_changes": "its depth", "about": "These values are gathered from the members' own records, and the series may have further members that aren't given here. A pair of members is compared in the methods that have both. The methods disagree on it if two put it in opposite orders, each by more than any stated margin, and it's otherwise too close to tell if one is within that margin. Signs are counted likewise. A percentage is null where the mean size is within the margin. Agreement between methods doesn't show that they're right.", "quantities": [{"quantity": "the formation energy at the electrode's Fermi level, with atoms from their elements, in eV", "methods_and_checks": ["Plane-wave PAW DFT, with waves that fade out about a cutoff of 510 eV and end at 561, a shifted 2×2×1 k-mesh and 0.2 eV of Gaussian smearing, extrapolated to none. The meta-GGA r²SCAN relaxed all the atoms, and so did the screened hybrid HSE06 for a defect that was put over 3.5 Å into the oxide. The other values, with the meta-GGA LAK's and the GGA PBEsol's, are single points on r²SCAN's structures. Each functional's last run had a search for lower electronic states, and a free spin unless a note says otherwise. A hybrid gives the oxide the widest gap of these, and is the least suited to the metal. Against 10 measured barriers for electrons, in stacks with stoichiometric interfaces, HSE06 was 1.34 eV off on average (42% of their size), mostly too low. That failed our check, as it did no better between like cases than predicting no change. Against 8 measured barriers for electrons, in stacks with oxidised interfaces, HSE06 was 0.80 eV off on average (25% of their size), mostly too low. That failed our check, as it did no better between like cases than predicting no change. A defect's shift of the barrier had the measured sign in 9 of 9 cases in HSE06, as a median over sites, though 7 of those medians were under 0.1 eV. No formation energy or size of a shift was checked. The members also differ in their sites' own bonding. The cell is neutral, so any charge on the defect comes from the electrodes, whose Fermi level sets it. Every value is for this cell's 8.6 × 10¹³ defects per cm², with no correction to a lone defect. Inside the oxide that density favours smaller charges, lowers a positive defect's levels and raises a negative one's. No value has vibrations or temperature. In r²SCAN this glass's bands lie about 0.3 eV higher in its middle than near its faces, which a charged defect feels, and which the given edges average out. "], "members": [{"member": "4.3 Å inside the electrode from interface 1, where Ti76 had six N", "HSE06": 3.04, "LAK": 2.5, "r²SCAN": 3.22, "PBEsol": 3.77}, {"member": "in the electrode's outer plane at interface 1, where Ti117 had five N and one O", "note": "In r²SCAN Ti116 has left its site, in the electrode's outer plane at interface 1, for a place 1.8 Å away and 1.0 Å from the electrode's outer plane at interface 1. So the values are of the defect together with that rearrangement.", "HSE06": 4.29, "LAK": 3.65, "r²SCAN": 4.42, "PBEsol": 5.02}], "agreement": {"margin": 0.05, "all methods": {"on_each_member's_sign": {"agree": 2, "disagree": 0}, "on_each_pair's_order": {"agree": 1, "disagree": 0}}, "LAK against HSE06": {"on_each_member's_sign": {"agree": 2, "disagree": 0}, "on_each_pair's_order": {"agree": 1, "disagree": 0}, "mean_difference": -0.59, "mean_absolute_difference_as_percent_of_the_mean_size": 16.1, "mean_absolute_difference_in_changes_between_members_as_percent_of_their_mean_size": 8.0}, "r²SCAN against HSE06": {"on_each_member's_sign": {"agree": 2, "disagree": 0}, "on_each_pair's_order": {"agree": 1, "disagree": 0}, "mean_difference": 0.155, "mean_absolute_difference_as_percent_of_the_mean_size": 4.2, "mean_absolute_difference_in_changes_between_members_as_percent_of_their_mean_size": 4.0}, "PBEsol against HSE06": {"on_each_member's_sign": {"agree": 2, "disagree": 0}, "on_each_pair's_order": {"agree": 1, "disagree": 0}, "mean_difference": 0.73, "mean_absolute_difference_as_percent_of_the_mean_size": 19.9, "mean_absolute_difference_in_changes_between_members_as_percent_of_their_mean_size": 0.0}}}, {"quantity": "the shift of the electron barrier at the nearer interface, in eV", "methods_and_checks": ["Plane-wave PAW DFT, with waves that fade out about a cutoff of 510 eV and end at 561, a shifted 2×2×1 k-mesh and 0.2 eV of Gaussian smearing, extrapolated to none. The meta-GGA r²SCAN relaxed all the atoms, and so did the screened hybrid HSE06 for a defect that was put over 3.5 Å into the oxide. The other values, with the meta-GGA LAK's and the GGA PBEsol's, are single points on r²SCAN's structures. Each functional's last run had a search for lower electronic states, and a free spin unless a note says otherwise. A hybrid gives the oxide the widest gap of these, and is the least suited to the metal. Against 10 measured barriers for electrons, in stacks with stoichiometric interfaces, HSE06 was 1.34 eV off on average (42% of their size), mostly too low. That failed our check, as it did no better between like cases than predicting no change. Against 8 measured barriers for electrons, in stacks with oxidised interfaces, HSE06 was 0.80 eV off on average (25% of their size), mostly too low. That failed our check, as it did no better between like cases than predicting no change. A defect's shift of the barrier had the measured sign in 9 of 9 cases in HSE06, as a median over sites, though 7 of those medians were under 0.1 eV. No formation energy or size of a shift was checked. The members also differ in their sites' own bonding. The cell is neutral, so any charge on the defect comes from the electrodes, whose Fermi level sets it. Every value is for this cell's 8.6 × 10¹³ defects per cm², with no correction to a lone defect. Inside the oxide that density favours smaller charges, lowers a positive defect's levels and raises a negative one's. No value has vibrations or temperature. In r²SCAN this glass's bands lie about 0.3 eV higher in its middle than near its faces, which a charged defect feels, and which the given edges average out. "], "members": [{"member": "4.3 Å inside the electrode from interface 1, where Ti76 had six N", "HSE06": 0.05, "LAK": 0.06, "r²SCAN": 0.06, "PBEsol": 0.06}, {"member": "in the electrode's outer plane at interface 1, where Ti117 had five N and one O", "note": "In r²SCAN Ti116 has left its site, in the electrode's outer plane at interface 1, for a place 1.8 Å away and 1.0 Å from the electrode's outer plane at interface 1. So the values are of the defect together with that rearrangement.", "HSE06": -0.02, "LAK": -0.01, "r²SCAN": 0.0, "PBEsol": 0.01}], "agreement": {"margin": 0.02, "all methods": {"on_each_member's_sign": {"agree": 1, "disagree": 0, "too_close_to_tell": 1}, "on_each_pair's_order": {"agree": 1, "disagree": 0}}, "LAK against HSE06": {"on_each_member's_sign": {"agree": 1, "disagree": 0, "too_close_to_tell": 1}, "on_each_pair's_order": {"agree": 1, "disagree": 0}, "mean_difference": 0.01, "mean_absolute_difference_as_percent_of_the_mean_size": 28.6, "mean_absolute_difference_in_changes_between_members_as_percent_of_their_mean_size": 0.0}, "r²SCAN against HSE06": {"on_each_member's_sign": {"agree": 1, "disagree": 0, "too_close_to_tell": 1}, "on_each_pair's_order": {"agree": 1, "disagree": 0}, "mean_difference": 0.015, "mean_absolute_difference_as_percent_of_the_mean_size": 42.9, "mean_absolute_difference_in_changes_between_members_as_percent_of_their_mean_size": 14.3}, "PBEsol against HSE06": {"on_each_member's_sign": {"agree": 1, "disagree": 0, "too_close_to_tell": 1}, "on_each_pair's_order": {"agree": 1, "disagree": 0}, "mean_difference": 0.02, "mean_absolute_difference_as_percent_of_the_mean_size": 57.1, "mean_absolute_difference_in_changes_between_members_as_percent_of_their_mean_size": 28.6}}}]}